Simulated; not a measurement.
{"formula": "HfFe2", "space_group": "Fd-3m", "property": "surface energy and work function", "of": {"face": "(1 0 0)", "termination": "half a plane of Hf, with 2 Fe at 0.88 Å beneath it as cut"}, "method": {"name": "r²SCAN on a slab", "program": "dft", "known_error": "In our r²SCAN tests on four faces of Fe and Ni, work functions were 0.25 to 1.0 eV too low, and Fe's mean surface energy matched measurement; other magnets' are untested."}, "notes": ["Those differ slightly, which adds to the error of any difference between the runs, and can by itself fail a check.", "The slab was started in the crystal's magnetic order, and no other was tried at the face.", "The surface stress is rough: in our test on one face of a metal, it went from 0.8 to 1.9 N/m with the mesh and the thickness.", "The moments are sizes, for each element's outermost atoms, however deep those lie. Each is within a sphere whose radius is about 0.4 of its atom's shortest bond, so a change in that bond at the face changes the value by that alone.", "The cut leaves half of one plane on each side, and a face that ends in a whole plane can have very different values.", "The cut breaks 40.5 Hf–Fe (2.91 Å), 16.2 Fe–Fe (2.49 Å) and 8.1 Hf–Hf (3.04 Å) bonds per nm², for the two new faces together.", "The slab is bare and stoichiometric. A learned potential (PET-OMat) chose its cut and starting positions, from which r²SCAN relaxed it. A reconstruction may have been missed, and no other thickness was tried.", "The values leave out spin–orbit coupling.", "The remaining notes are on the crystal's structure and ground state.", "r²SCAN can give a metal moments that are too large, or that the real one lacks, and can choose the wrong order."], "values": {"surface_energy_J_per_m2": 2.74, "work_function_eV": 3.85, "tensile_surface_stress_averaged_over_directions_N_per_m": 1.5, "outer_atoms_move_out_from_slab_middle_A": {"Hf": -0.22}, "moment_within_spheres_of_topmost_atoms_μB": {"Hf": 0.56, "Fe": 2.79}, "their_moment_within_spheres_in_the_crystal_μB": {"Hf": 0.57, "Fe": 2.46}}, "structure": {"origin_choice": 2, "cell": {"a": 7.031}, "sites": [["Hf", "8a", 0.125, 0.125, 0.125], ["Fe", "16d", 0.5, 0.5, 0.5]], "relaxed_in": "r²SCAN", "starting_structure": "a calculated one from the Materials Project", "slab": {"atoms": 36, "thickness_A": 10.5, "surface_cell": {"a": 7.03, "b": 7.03, "gamma": 90.0}}}, "ground_state": {"method": "r²SCAN", "program": "dft", "energy_above_hull_meV_per_atom": 0, "magnetic_order": "ferrimagnetic"}, "notes_on_the_results": {"notes": ["Another cut of this face gives 2.75 J/m², as the mean of its two sides."]}, "run_times": {"this_property": ["The learned potential PET-OMat, first guess at the structure, which DFT may not use (6 atoms): 7 s on 4 vCPUs (Intel Xeon).", "The learned potential PET-OMat, screening and relaxations of candidate slabs, 4 runs (at most 96 atoms): from 31 s (1 face) to 1.9 min (7 faces) on 16 vCPUs, summing to 4.5 min.", "r²SCAN relaxation in a fixed cell, 6 runs (spin-polarised, cell with vacuum): from 45 s (18 atoms, 64 k-points, 4 steps) to 4.6 min (36 atoms, 40 k-points, 5 steps) on 16 vCPUs (AMD EPYC), summing to 16 min.", "r²SCAN single point, 10 runs (spin-polarised): from 59 s (18 atoms, 121 k-points, cell with vacuum) to 12 min (60 atoms, 44 k-points, cell with vacuum) on 16 vCPUs, summing to 37 min.", "r²SCAN single point, 3 runs (6 atoms, spin-polarised): from 2.1 min (2,299 k-points) to 3.7 min (2,376 k-points) on 4 vCPUs (AMD EPYC), summing to 8.0 min.", "r²SCAN relaxation in a fixed cell (60 atoms, 24 k-points, spin-polarised, cell with vacuum, 7 steps): 1.9 h on 16 vCPUs (AMD EPYC).", "Together these used 47 vCPU-hours.", "These runs were for 7 cuts of its faces together."]}}